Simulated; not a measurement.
{"formula": "Na2AgGdBr6", "space_group": "C2", "property": "Bader charges", "method": {"name": "r²SCAN+rVV10, with Bader's analysis of the density", "program": "our DFT code", "known_error": "In our tests on over 100 crystals, our DFT code's and VASP's mean charges of an element differed by 0.01 e in the median, and by about 0.3 e at most, in perchlorates, where our DFT code's match a calculation with all the electrons."}, "notes": ["A Bader charge is not an oxidation state: in a salt it's usually smaller, and in an alloy it also counts how the atoms share the space.", "Our own script averages the atoms' charges, and gives any maximum of the density on a bond between two like atoms of a non-metal or metalloid to those atoms.", "The remaining notes are on the crystal's structure and ground state.", "The gap of a halide in r²SCAN+rVV10 is typically 25 to 35% too narrow, by our tests.", "r²SCAN+rVV10 can choose the wrong magnetic order, or give one to a crystal that really has none."], "caution": "The crystal's structure or ground state is in some doubt; see the notes after the results.", "structure": {"cell": {"a": 7.114, "b": 12.34, "c": 7.184, "beta": 110.35}, "sites": [["Na", "2a", 0, 0, 0], ["Na", "2b", 0, 0.8382, 0.5], ["Ag", "2a", 0, 0.3354, 0], ["Gd", "2a", 0, 0.6665, 0], ["Br", "4c", 0.2444, 0.8278, 0.247], ["Br", "4c", 0.2442, 0.503, 0.2426], ["Br", "4c", 0.2438, 0.6702, 0.761]], "relaxed_in": "r²SCAN+rVV10", "starting_structure": "a calculated one, made by putting other elements into a structure from the Materials Project or the Crystallography Open Database and relaxing it with the learned potential PET-OMat"}, "values": {"mean_charges_e": {"Na": 0.87, "Ag": 0.52, "Gd": 2.01, "Br": -0.71}, "mean_basin_volumes_Å3": {"Na": 9.3, "Ag": 20.4, "Gd": 16.9, "Br": 39.3}}, "ground_state": {"method": "r²SCAN+rVV10", "program": "our DFT code", "energy_above_hull_meV_per_atom": 21, "magnetic_order": "ferromagnetic", "kind_of_order_is_decided_in_this_method": false}, "notes_on_the_results": {"notes": ["The remaining notes are on the crystal's structure and ground state.", "The magnetic order is undecided, since the lowest states are too close to rank with confidence. The spins lie 7.1 Å or more apart and hardly couple, so they would be paramagnetic at all but the lowest temperatures."]}, "run_times": {"this_property": ["Our DFT code, r²SCAN+rVV10 single point with Bader charges (10 atoms, 160 k-points, spin-polarised): 79 s on 16 vCPUs (Intel Xeon)."]}}